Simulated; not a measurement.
{"formula": "Fe2CoZn", "space_group": "P4/mmm", "property": "magnetic ground state among collinear orders", "method": {"name": "r²SCAN", "program": "dft", "known_error": "On metals of V to Ni other than oxides and halides in our tests, it told rightly whether a magnet has a net moment or is an antiferromagnet in 82 of 96, made strong magnets' net moments 14% too large on average, and gave moments to 13 of 22 that have no magnetic order. Its competing phases and elements may have used any of our builds. Put on one zero, their energies agreed within 0.13 meV per atom in nine of ten, but about one magnetic run in fifty ended in another state."}, "notes": ["The moments are spins alone, and a site's is that within a sphere whose radius is about 0.4 of its atom's shortest bond.", "Moments that are too large can reverse the polarisation's sign, as they do in iron.", "r²SCAN puts the magnetic metals Cr, Fe and Co too low in energy beside many of their compounds, so one that has been made can seem unstable, most of all where that element is among its competing phases.", "In our tests r²SCAN made most magnetic metals' net moments too large, a few by over half. A weak moment can be several times too large, and even a large one may not be real."], "caution": "Some of these results are doubtful; see the notes after them.", "values": {"magnetic_order": "ferromagnetic", "kind_of_order_is_decided_in_this_method": true, "net_moment_μB_per_formula_unit": 6.99, "magnetisation_T": 1.72, "site_moments_μB": {"Fe": 2.79, "Co": 1.84, "Zn": -0.09}, "spin_polarisation_at_fermi_level_percent": -54, "list_of_orders": [{"order": "parallel spins", "energy_meV_per_magnetic_atom": 0}, {"order": "spins opposed in 1/4 of the Co–Fe pairs at 2.55 Å, 1/4 of the Fe–Fe pairs at 2.59 Å and half at 3.54 Å", "energy_meV_per_magnetic_atom": 198}, {"order": "spins opposed in 1/4 of the Co–Fe pairs at 2.55 Å, half of the Fe–Fe pairs at 2.59 Å and none at 3.54 Å", "energy_meV_per_magnetic_atom": 207}]}, "structure": {"cell": {"a": 3.656, "c": 3.544}, "sites": [["Fe", "2e", 0, 0.5, 0.5], ["Co", "1a", 0, 0, 0], ["Zn", "1c", 0.5, 0.5, 0]], "relaxed_in": "r²SCAN", "starting_structure": "a calculated one from the Alexandria database"}, "ground_state": {"method": "r²SCAN", "program": "dft", "energy_above_hull_meV_per_atom": 88}, "notes_on_the_results": {"notes": ["By their coarse meshes of k-points, the list's energies can be several meV off.", "The polarisation is averaged over about 0.1 eV, and is negative since it favours the minority spin.", "This is the lowest state found from 11 collinear starts. The list's distances and energies, per Fe or Co atom, are from rougher runs with fewer k-points, on the structure relaxed from parallel spins. With the two compared states relaxed and with the full k-points, the best other state of short period (spins opposed in half of the Co–Fe pairs at 2.55 Å, none of Fe–Fe at 2.59 Å and all at 3.54 Å) lies 185 meV per Fe or Co atom higher. An order that turns over less often, as with two layers up and two down, or unevenly, as with one spin in four, lies closer to parallel spins, at +174 meV per Fe or Co atom with the full k-points, but isn't counted as the best other state. The list leaves out further states, from +214 up."]}}